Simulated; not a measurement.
{"formula": "Fe2B2O5", "space_group": "P-1", "property": "electronic permittivity and Born charges", "method": {"name": "HSE06 perturbation theory, with the ions held, on the structure from r²SCAN+U (U = 2.5 eV on Fe), in its magnetic order", "program": "dft", "known_error": "In our tests of HSE06 on 15 magnetic insulators, beside four in which it gave no value or didn't finish, the electronic permittivity was typically 6% from the measured one, and no crystal's mean error was much over 10%, except in two compounds of Eu, whose values were 20 and 51% too high."}, "notes": ["The indices and the reflectance, at normal incidence, hold well below the gap and above the vibrations, and the polarisability is by Clausius and Mossotti's relation. A single permittivity is a mean over directions, and the single index and the reflectance follow from the mean electronic permittivity. The principal indices are listed lowest first, and the birefringence is their spread.", "Tensors have x along a and y in the plane of a and b, and a Born tensor is that of the atom at its site's listed position, with a row for each direction of the field. An element's sites are numbered in the structure's order.", "The structure's stability wasn't tested in HSE06.", "The remaining notes are on the crystal's structure and ground state.", "In our tests on oxides, the gap in r²SCAN with a U missed measured ones by 0.5 eV on average, and was about as often too wide as too narrow.", "r²SCAN+U can choose the wrong magnetic order, or give one to a crystal that really has none."], "caution": "The crystal's structure or ground state is in some doubt; see the notes after the results.", "structure": {"cell": {"a": 3.265, "b": 6.134, "c": 9.395, "alpha": 104.11, "beta": 90.67, "gamma": 91.83}, "sites": [["Fe", "2i", 0.2373, 0.3636, 0.101], ["Fe", "2i", 0.2652, 0.7908, 0.6373], ["B", "2i", 0.3038, 0.3204, 0.6454], ["B", "2i", 0.3349, 0.8748, 0.1692], ["O", "2i", 0.2139, 0.0866, 0.1792], ["O", "2i", 0.2355, 0.2728, 0.4994], ["O", "2i", 0.2556, 0.5255, 0.7387], ["O", "2i", 0.262, 0.6904, 0.0571], ["O", "2i", 0.4408, 0.1419, 0.7032]], "relaxed_in": "r²SCAN+U (U = 2.5 eV on Fe)", "starting_structure": "a calculated one from the Materials Project"}, "values": {"electronic_permittivity": 3.22, "refractive_index": 1.8, "principal_refractive_indices": [1.727, 1.816, 1.84], "birefringence": 0.113, "reflectance_below_the_gap": 0.081, "electronic_polarisability_Å3_per_formula_unit": 9.26, "electronic_permittivity_tensor": [[3.05, -0.11, 0.07], [-0.11, 3.28, 0.07], [0.07, 0.07, 3.33]], "born_charges_e": [{"site": "Fe1", "mean": 2.34, "tensor": [[2.27, 0, 0.07], [0.03, 2.49, -0.32], [0, -0.29, 2.26]]}, {"site": "Fe2", "mean": 2.33, "tensor": [[2.44, 0.04, 0.04], [-0.04, 2.32, 0.11], [0.08, 0.04, 2.23]]}, {"site": "B1", "mean": 2.33, "tensor": [[1.01, -0.65, 0.2], [-0.59, 2.84, 0.23], [0.27, 0.01, 3.14]]}, {"site": "B2", "mean": 2.36, "tensor": [[1.48, -0.48, 0.62], [-0.59, 3.01, 0.47], [0.56, 0.7, 2.6]]}, {"site": "O1", "mean": -1.9, "tensor": [[-1.45, 0.33, 0], [0.35, -2.79, -0.03], [-0.02, -0.09, -1.45]]}, {"site": "O2", "mean": -1.84, "tensor": [[-1.66, 0.06, -0.2], [0.17, -1.21, -0.11], [-0.18, -0.02, -2.67]]}, {"site": "O3", "mean": -1.89, "tensor": [[-1.35, 0.28, 0.08], [0.18, -2.29, -0.41], [0.08, -0.34, -2.03]]}, {"site": "O4", "mean": -1.87, "tensor": [[-1.45, -0.07, -0.17], [-0.03, -1.99, -0.5], [-0.12, -0.5, -2.17]]}, {"site": "O5", "mean": -1.86, "tensor": [[-1.29, 0.49, -0.63], [0.51, -2.39, 0.55], [-0.66, 0.49, -1.91]]}]}, "ground_state": {"method": "r²SCAN+U", "program": "dft", "energy_above_hull_meV_per_atom": 8, "magnetic_order": "antiferromagnetic"}, "notes_on_the_results": {"notes": ["The remaining notes are on the crystal's structure and ground state.", "The lowest calculated mixture of competing phases rests on the fitted energy of Fe, with which that metal's compounds are usually off by 0.1 eV for each of its atoms, and seldom by over 0.3. Alloys and other metal-rich compounds of Fe are left out in r²SCAN+U, and one of them might lower the mixture."]}, "run_times": {"this_property": ["HSE06 single point (36 atoms, 12 k-points, spin-polarised): 13 min on 16 vCPUs (AMD EPYC).", "HSE06 DFPT permittivity and Born charges with their ground state (36 atoms, 12 k-points, spin-polarised): 36 min on 32 vCPUs (AMD EPYC).", "Together these used 22 vCPU-hours."]}}